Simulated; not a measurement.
{"formula": "CaYbAgSi3", "space_group": "Fmmm", "property": "electric field gradients and quadrupole couplings", "method": {"name": "r²SCAN", "program": "dft", "known_error": "In our tests on 74 crystals, 83 quadrupole couplings of various elements lay typically 10% from the measured ones, and within 25% four times in five, though small ones can be far off."}, "notes": ["The gradients are for atoms at rest. Vzz is the tensor's principal value of largest size. A coupling is the size of eQVzz/h, for the isotope's tabulated quadrupole moment Q (Stone, IAEA, INDC(NDS)-0833, 2021). A site's number counts its element's sites in the structure's order.", "Spin–orbit coupling is left out, which can move the gradients at and beside Yb. In our tests it moved some heavy elements' by next to nothing, and Bi's in Bi₂Se₃ by over half.", "The remaining notes are on the crystal's structure and ground state.", "r²SCAN binds trivalent Yb too weakly, by about 0.6 eV for each Yb atom beyond its usual error, and divalent YbCl₂ by 0.4, in our tests against measurement. It also puts Yb's filled 4f levels too high, which narrows the gap of a compound of divalent Yb or closes it."], "caution": "Some of these results are doubtful; see the notes after them.", "values": {"sites": {"Ca": {"Vzz_1e21_V_per_m2": 0.14, "asymmetry": 0.37, "Vzz_axis": "along c", "isotope": "43Ca", "quadrupole_coupling_size_MHz": 0.136, "highest_NQR_line_MHz": 0.029}, "Yb": {"Vzz_1e21_V_per_m2": null}, "Ag": {"Vzz_1e21_V_per_m2": 14.2, "asymmetry": 0.01}, "Si1": {"Vzz_1e21_V_per_m2": 1.54, "asymmetry": 0.03}, "Si2": {"Vzz_1e21_V_per_m2": 1.28, "asymmetry": 0.69}}}, "structure": {"cell": {"a": 8.257, "b": 8.386, "c": 14.367}, "sites": [["Ca", "8f", 0.25, 0.25, 0.25], ["Yb", "8h", 0, 0.2554, 0], ["Ag", "8i", 0, 0, 0.1674], ["Si", "8i", 0, 0, 0.3395], ["Si", "16n", 0.2455, 0, 0.4197]], "relaxed_in": "r²SCAN", "starting_structure": "a calculated one from the Open Quantum Materials Database"}, "ground_state": {"method": "r²SCAN", "program": "dft", "energy_above_hull_meV_per_atom": 0, "magnetic_order": "none"}, "notes_on_the_results": {"notes": ["In 10²¹ V/m², Vzz comes out as −1.1 (asymmetry 0.10) at Yb. That isn't given as a value, since the f shell may be partly filled, and this calculation can't be relied on for which of its orbitals are filled.", "At Ca, a coarser mesh of k-points changes the gradient by 6%.", "At Ag, Si1 and Si2, a coarser mesh of k-points may change the gradient by up to a quarter, or by 0.04 × 10²¹ V/m² where it is small.", "The remaining notes are on the crystal's structure and ground state.", "Spin–orbit coupling takes the ground state's density of states at the Fermi level from 0.35 to 0.89 per eV per atom. So large a change may come from a sharp peak, and is then unreliable."]}, "run_times": {"this_property": ["r²SCAN single point with electric field gradients, 2 runs (12 atoms): 21 s (360 k-points) and 78 s (864 k-points) on 16 vCPUs (Intel Xeon)."]}}